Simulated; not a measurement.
{"formula": "AgZn3InS5", "space_group": "P1", "property": "point defect", "of": {"defect": "In on Zn's site", "site": ["Zn", "1a", 0.0013, 0.1942, 0.5921]}, "method": {"name": "r²SCAN supercell at one k-point, searched from several starting structures in PBEsol, corrected for its size, and set against HSE06's band edges", "program": "VASP 6.6.1, with our DFT code for the band edges and the permittivity, and pydefect 0.10.1 for the correction", "known_error": "This sort of defect wasn't checked systematically, but donors' levels deeper than 0.1 eV were 0.4 eV from measured ones on average, and anion vacancies' 0.6 eV; formation energies were 0.5 eV off for Schottky and Frenkel pairs, nearly all in halides, and a like calculation of neutral oxygen vacancies was 0.8 eV off."}, "notes": ["The remaining notes are on the crystal's structure and ground state.", "r²SCAN puts Cu's and Ag's filled d levels too high, so such a compound's gap is typically 0.6 to 1.1 eV too narrow, and can close."], "caution": "Some of these results are doubtful; see the notes after them.", "structure": {"cell": {"a": 6.433, "b": 6.788, "c": 10.397, "alpha": 70.84, "beta": 89.95, "gamma": 89.91}, "sites": [["Ag", "1a", 0, 0, 0], ["Ag", "1a", 0.498, 0.5224, 0.6046], ["Zn", "1a", 0.0013, 0.1942, 0.5921], ["Zn", "1a", 0.4951, 0.9396, 0.7926], ["Zn", "1a", 0.4966, 0.3366, 0.0077], ["Zn", "1a", 0.496, 0.1272, 0.4069], ["Zn", "1a", 0.9893, 0.3921, 0.2111], ["Zn", "1a", 0.9945, 0.8012, 0.4052], ["In", "1a", 0.4966, 0.7371, 0.1987], ["In", "1a", 0.9962, 0.603, 0.803], ["S", "1a", 0.3585, 0.8151, 0.3969], ["S", "1a", 0.3602, 0.1768, 0.5982], ["S", "1a", 0.3605, 0.3867, 0.2072], ["S", "1a", 0.3802, 0.6019, 0.8181], ["S", "1a", 0.3932, 0.0177, 0.9891], ["S", "1a", 0.8579, 0.9498, 0.785], ["S", "1a", 0.8591, 0.3456, 0.0143], ["S", "1a", 0.8622, 0.1266, 0.4004], ["S", "1a", 0.8807, 0.7168, 0.2165], ["S", "1a", 0.8926, 0.5239, 0.596]], "relaxed_in": "r²SCAN", "starting_structure": "a calculated one from the Materials Project"}, "values": {"host_band_gap_eV": 2.41, "stable_charges": [1, 0], "transition_levels": [{"charges": "+1/0", "above_valence_band_eV": 2.37, "below_conduction_band_eV": 0.03, "kind": "shallow donor"}], "formation_energy_with_fermi_level_at_valence_band_top_eV": {"+1": -1.21, "0": 1.16, "-1": 3.85}, "formation_energy_with_fermi_level_in_mid_gap_eV": -0.01, "growth_for_these_energies": {"favours_the_defect": "most", "chemical_potentials_from_elements_at_0_K_eV": {"In": -0.93, "Zn": -1.28}, "in_equilibrium_with": ["the phases into which the crystal would decompose, in its place", "elemental Ag", "solid ZnS from the Materials Project", "solid AgInS₂ from the Materials Project", "solid AgIn₅S₈ from the Materials Project"]}, "opposite_growth": {"chemical_potentials_from_elements_at_0_K_eV": {"In": -2.06, "Zn": -1.93}, "in_equilibrium_with": ["the phases into which the crystal would decompose, in its place", "solid ZnS from the Materials Project", "solid AgInS₂ from the Materials Project", "solid AgS₂ (structure by analogy)", "solid Ag₂S from the Materials Project"], "adds_to_formation_energy_eV": 0.48}}, "ground_state": {"method": "r²SCAN", "program": "our DFT code", "energy_above_hull_meV_per_atom": 15, "magnetic_order": "none"}, "notes_on_the_results": {"notes": ["Charges from +1 to −1 were calculated, in a supercell of 80 atoms whose images lie 12.2 Å apart. There, at one mean-value k-point, away from Γ, VASP relaxed 14 defect structures with PBEsol, and then, with r²SCAN, the best at each charge that the defect held. A relaxation stops, often at its first step in the second functional, once it is predicted to gain under 4 meV more in the first or 8 meV in the second, and that gain is counted. One that runs out of steps may have up to 50 meV left. The size correction (after Kumagai and Oba) uses a static permittivity of 8.7 to 9.1 by axis. Of three sites it is on the one that is lowest at a charge of +1, by 0.02 and 0.17 eV in PBEsol. Its other charges were started only there, and on another site its levels may differ. Of the six sites that Zn has, only three were calculated.", "Aligned by the mean electrostatic potential, HSE06's valence-band top lies 0.48 eV below r²SCAN's, and its conduction-band bottom 0.19 eV above r²SCAN's, whose gap is 1.74 eV with the supercell's settings. Unless it is said below, a deep level stays put while those edges move, so its depth changes by that edge's shift.", "The level (+1/0) is shallow: no deeper state of its electron was found by a search that began in PBEsol, and a hydrogen-like model with a calculated band mass of 0.2 free-electron masses binds it by roughly 0.034 eV. No negative state was found to be stable in the gap (though the crossing (+1/−1) lies only 0.13 eV inside the conduction band).", "At a charge of +1, it has 4 S at 2.43 to 2.47 Å, where Zn had 4 S at 2.31 to 2.36 Å.", "At a charge of −1 it or the atoms near it can rearrange, but the best such structure that was found misses being stable by 0.29 eV where it comes nearest: it has 3 S at 2.61 to 2.74 Å and 1 Zn at 2.92 Å, where Zn had 4 S at 2.31 to 2.36 Å (of which 1 S is now 3.22 Å away), and lies 0.6 Å off the site, and one S atom has moved 1.3 Å away from the defect's site.", "These energies put the crystal 15 meV per atom above its competing phases of other formulas, which is within the functional's error, so it is taken as level with them, which narrows the chemical potentials' range or fixes them.", "At a charge of −1 the extra electrons spread widely from each of the search's usual starting structures that settled in PBEsol, whose conduction band lies too low. So four distorted starting structures were relaxed again at a k-point where that band lies 0.40 eV higher. The lowest structure that kept those electrons localised was relaxed in r²SCAN at the usual k-point, and kept them there too.", "With the Fermi level less than 1.21 eV above the valence-band top its energy is below zero, so it would form until it had pushed the Fermi level back.", "Only the nearest neighbours are listed, so longer bonds may be left out. HSE06 often makes so wide a gap too narrow, by a few tenths of an eV or, in the widest, by over 2 eV, so levels may lie further from one edge or both than is given, and one just inside the true gap may be missed. The edges' error also passes into the formation energies of charged states, and of those with a shallow or localised carrier."]}, "run_times": {"this_property": ["Our DFT code, r²SCAN single point (20 atoms, 24 k-points): 15 s on 4 vCPUs (AMD EPYC).", "Our DFT code, HSE06 single point (20 atoms, 24 k-points): 79 s on 32 vCPUs (AMD EPYC).", "Our DFT code, r²SCAN single point with band energies (20 atoms, 54 k-points, bands at 4 k-points): 31 s on 4 vCPUs (AMD EPYC).", "Our DFT code, r²SCAN DFPT Γ-point phonons, permittivity and Born charges with their ground state (20 atoms, 36 k-points, further k-points of its own for the field's response): 11 s on one H100 GPU.", "pydefect, finite-size charge corrections, 21 runs: 2 to 3 s each on 4 vCPUs, summing to 43 s.", "Its runs, timed or not, include those on the perfect crystal, and any on an element, but not those behind its hull of competing phases."]}}